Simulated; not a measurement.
{"formula": "K2LaPuO6", "space_group": "Fm-3m", "property": "magnetic ground state among collinear orders", "method": {"name": "r²SCAN", "program": "dft", "known_error": "On compounds of Ce, Yb and the actinides in our tests, it told rightly whether a magnet has a net moment or is an antiferromagnet in 29 of 41, and gave moments to 30 of 43 that have no magnetic order."}, "notes": ["The moments are spins alone, and a site's is that within a sphere whose radius is about 0.4 of its atom's shortest bond.", "The values with spin–orbit coupling rest on a further run, with no atom moved and the spins started along c. All the others leave it out. A small change in an actinide's spin doesn't show that the coupling matters little.", "A partly filled 5f shell has several states in r²SCAN, and a calculation can end in one that is up to 0.1 eV per atom above the lowest, with another gap and another ranking of the magnetic orders.", "The moments on plutonium are the spins alone, without the orbital moment, which opposes the spin and is usually as large or larger. The real moments on plutonium, and their order, may be quite different, or they may vanish.", "r²SCAN puts the filled 5f levels of plutonium too high and the empty ones too low, so the real gap may be much wider than r²SCAN's, as it was by 1.5 to 2 eV in our tests of three dioxides.", "With spin–orbit coupling a gap in r²SCAN is usually too narrow, so it needn't be nearer the real one than the gap without."], "caution": "Some of these results are doubtful; see the notes after them.", "values": {"magnetic_order": "antiferromagnetic", "kind_of_order_is_decided_in_this_method": true, "net_moment_μB_per_formula_unit": 0.0, "site_moments_μB": {"Pu": [1.18, -1.18], "O": [0.06, -0.06]}, "with_spin_orbit": {"sizes_of_spin_moments_μB": {"Pu": 1.08}}, "without_it_on_the_same_k_points": {"sizes_of_spin_moments_μB": {"Pu": 1.18}}, "list_of_orders": [{"order": "the ground state's order (spins opposed in half of the Pu–Pu pairs at 6.19 Å)", "energy_meV_per_magnetic_atom": -3.2}, {"order": "spins opposed in 2/3 of the Pu–Pu pairs at 6.19 Å", "energy_meV_per_magnetic_atom": -0.1}, {"order": "parallel spins", "energy_meV_per_magnetic_atom": 0}, {"order": "no moments", "energy_meV_per_magnetic_atom": 699}]}, "structure": {"cell": {"a": 8.748}, "sites": [["K", "8c", 0.25, 0.25, 0.25], ["La", "4a", 0, 0, 0], ["Pu", "4b", 0.5, 0.5, 0.5], ["O", "24e", 0.2713, 0, 0]], "relaxed_in": "r²SCAN", "starting_structure": "a calculated one from the Alexandria database"}, "ground_state": {"method": "r²SCAN", "program": "dft", "energy_above_hull_meV_per_atom": 0}, "notes_on_the_results": {"notes": ["By their coarse meshes of k-points, the list's energies can be several meV off.", "Spins are opposed in half of the Pu–Pu pairs at 6.19 Å and in all at 8.75 Å. The spins form alternating (111) layers, 5.1 Å apart. With its spins parallel, the net moment is 1.00 μB per formula unit, which counts the spin outside the spheres too.", "This is the lowest state found from four collinear starts. The list's distances and energies, per Pu, are from rougher runs with fewer k-points, on the structure relaxed from parallel spins. With the full k-points, and relaxed only where that promised a gain, this state lies 3.2 meV per Pu below parallel spins. Relaxing this order promised next to no gain, so its structure is the one to which the parallel start relaxed. In the list, the state at +699 is a metal."]}}